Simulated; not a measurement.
{"formula": "NiSn3(PO4)4", "space_group": "Pm", "property": "infrared spectrum", "method": {"name": "r²SCAN+U (U = 2.4 eV on Ni), from the harmonic vibrations at Γ and the Born charges, with those charges from Berry phases, and with the electronic permittivity in HSE06", "program": "dft", "known_error": "In our tests of r²SCAN on 200 measured infrared and Raman lines of 41 crystals, half of the frequencies were within 1.6% and nine in ten within 7%, soft ones worst, but no intensity was compared with a measurement; none of those tests was on a magnet."}, "notes": ["In our tests HSE06's electronic permittivity was 5% below the measured one in MnO, and 7 to 25% below PBEsol+U's in four oxides.", "By symmetry, the optical modes are 42A′ + 27A″, seen in both Raman and infrared spectra.", "Only a few kinds of bond are examined in naming a mode's motion, so it may also stretch others.", "The lines are at their harmonic, transverse frequencies, and a negative one is imaginary. Stability away from Γ wasn't calculated. Intensities are areas, averaged over directions and for a mole of the formula as it's written. A relative one has the largest as 100. Brackets give the direction of the field that is absorbed. Only the main shares of the kinetic energy are given.", "The values leave out spin–orbit coupling.", "The remaining notes are on the crystal's structure and ground state.", "In our tests on oxides of divalent Mn or Ni, the gap in r²SCAN with a U was mostly too narrow, by up to 1.8 eV.", "r²SCAN+U can choose the wrong magnetic order, or give one to a crystal that really has none."], "caution": "Some of these results are doubtful; see the notes after them.", "values": {"infrared_active_lines": 69, "strongest_line_cm-1": 1065, "its_intensity_km_per_mol": 2124, "total_intensity_km_per_mol": 18250, "highest_polar_longitudinal_frequency_cm-1": 1280, "lines": [{"frequency_cm-1": -14, "symmetry": "A″ (∥ b)", "relative_intensity": 0, "raman_active": true, "kinetic_energy": "O 51%, Sn 39%"}, {"frequency_cm-1": 52, "symmetry": "A′ (⊥ b)", "relative_intensity": 2, "raman_active": true, "kinetic_energy": "Sn 49%, O 37%"}, {"frequency_cm-1": 84, "symmetry": "A′ (⊥ b)", "relative_intensity": 1, "raman_active": true, "kinetic_energy": "Sn 48%, O 34%"}, {"frequency_cm-1": 94, "symmetry": "A″ (∥ b)", "relative_intensity": 0, "raman_active": true, "kinetic_energy": "O 43%, Sn 26%, Ni 19%"}, {"frequency_cm-1": 108, "symmetry": "A″ (∥ b)", "relative_intensity": 0, "raman_active": true, "kinetic_energy": "O 46%, Sn 39%"}, {"frequency_cm-1": 116, "symmetry": "A′ (⊥ b)", "relative_intensity": 3, "raman_active": true, "kinetic_energy": "Sn 77%"}, {"frequency_cm-1": 118, "symmetry": "A′ (⊥ b)", "relative_intensity": 8, "raman_active": true, "kinetic_energy": "Sn 62%, O 22%"}, {"frequency_cm-1": 140, "symmetry": "A″ (∥ b)", "relative_intensity": 1, "raman_active": true, "kinetic_energy": "O 79%", "motion": "turns PO₄ groups"}, {"frequency_cm-1": 142, "symmetry": "A′ (⊥ b)", "relative_intensity": 1, "raman_active": true, "kinetic_energy": "O 65%, Ni 22%"}, {"frequency_cm-1": 142, "symmetry": "A″ (∥ b)", "relative_intensity": 0, "raman_active": true, "kinetic_energy": "Sn 43%, Ni 28%, O 28%"}, {"frequency_cm-1": 149, "symmetry": "A′ (⊥ b)", "relative_intensity": 2, "raman_active": true, "kinetic_energy": "O 41%, Ni 30%, Sn 18%"}, {"frequency_cm-1": 161, "symmetry": "A′ (⊥ b)", "relative_intensity": 10, "raman_active": true, "kinetic_energy": "O 42%, Ni 25%, Sn 19%"}, {"frequency_cm-1": 166, "symmetry": "A″ (∥ b)", "relative_intensity": 22, "raman_active": true, "kinetic_energy": "O 64%, Ni 16%"}, {"frequency_cm-1": 174, "symmetry": "A″ (∥ b)", "relative_intensity": 0, "raman_active": true, "kinetic_energy": "O 71%"}, {"frequency_cm-1": 175, "symmetry": "A′ (⊥ b)", "relative_intensity": 7, "raman_active": true, "kinetic_energy": "O 43%, Sn 30%, P 19%"}, {"frequency_cm-1": 180, "symmetry": "A″ (∥ b)", "relative_intensity": 2, "raman_active": true, "kinetic_energy": "O 67%, P 17%"}, {"frequency_cm-1": 187, "symmetry": "A′ (⊥ b)", "relative_intensity": 2, "raman_active": true, "kinetic_energy": "O 62%, P 22%", "motion": "shifts PO₄ groups"}, {"frequency_cm-1": 198, "symmetry": "A″ (∥ b)", "relative_intensity": 4, "raman_active": true, "kinetic_energy": "O 88%", "motion": "turns PO₄ groups"}, {"frequency_cm-1": 209, "symmetry": "A′ (⊥ b)", "relative_intensity": 0, "raman_active": true, "kinetic_energy": "O 47%, Ni 22%, Sn 18%"}, {"frequency_cm-1": 218, "symmetry": "A″ (∥ b)", "relative_intensity": 8, "raman_active": true, "kinetic_energy": "O 75%"}, {"frequency_cm-1": 228, "symmetry": "A′ (⊥ b)", "relative_intensity": 16, "raman_active": true, "kinetic_energy": "O 50%, Sn 37%"}, {"frequency_cm-1": 238, "symmetry": "A″ (∥ b)", "relative_intensity": 0, "raman_active": true, "kinetic_energy": "O 92%", "motion": "turns PO₄ groups"}, {"frequency_cm-1": 263, "symmetry": "A′ (⊥ b)", "relative_intensity": 9, "raman_active": true, "kinetic_energy": "O 62%, Sn 25%"}, {"frequency_cm-1": 265, "symmetry": "A″ (∥ b)", "relative_intensity": 8, "raman_active": true, "kinetic_energy": "O 86%", "motion": "turns PO₄ groups"}, {"frequency_cm-1": 279, "symmetry": "A′ (⊥ b)", "relative_intensity": 0, "raman_active": true, "kinetic_energy": "O 58%, P 25%, Ni 15%", "motion": "shifts PO₄ groups"}, {"frequency_cm-1": 285, "symmetry": "A′ (⊥ b)", "relative_intensity": 0, "raman_active": true, "kinetic_energy": "O 77%"}, {"frequency_cm-1": 285, "symmetry": "A″ (∥ b)", "relative_intensity": 1, "raman_active": true, "kinetic_energy": "O 94%", "motion": "turns PO₄ groups"}, {"frequency_cm-1": 297, "symmetry": "A″ (∥ b)", "relative_intensity": 0, "raman_active": true, "kinetic_energy": "O 86%"}, {"frequency_cm-1": 309, "symmetry": "A′ (⊥ b)", "relative_intensity": 30, "raman_active": true, "kinetic_energy": "O 62%, P 18%", "motion": "shifts PO₄ groups"}, {"frequency_cm-1": 313, "symmetry": "A″ (∥ b)", "relative_intensity": 9, "raman_active": true, "kinetic_energy": "O 87%"}, {"frequency_cm-1": 316, "symmetry": "A′ (⊥ b)", "relative_intensity": 10, "raman_active": true, "kinetic_energy": "O 59%, Sn 26%"}, {"frequency_cm-1": 324, "symmetry": "A″ (∥ b)", "relative_intensity": 0, "raman_active": true, "kinetic_energy": "O 95%", "motion": "bends PO₄ groups"}, {"frequency_cm-1": 330, "symmetry": "A′ (⊥ b)", "relative_intensity": 2, "raman_active": true, "kinetic_energy": "O 54%, Sn 25%, P 16%"}, {"frequency_cm-1": 338, "symmetry": "A′ (⊥ b)", "relative_intensity": 14, "raman_active": true, "kinetic_energy": "O 77%"}, {"frequency_cm-1": 371, "symmetry": "A″ (∥ b)", "relative_intensity": 1, "raman_active": true, "kinetic_energy": "O 99%", "motion": "bends PO₄ groups"}, {"frequency_cm-1": 428, "symmetry": "A″ (∥ b)", "relative_intensity": 2, "raman_active": true, "kinetic_energy": "O 92%", "motion": "bends PO₄ groups"}, {"frequency_cm-1": 453, "symmetry": "A″ (∥ b)", "relative_intensity": 5, "raman_active": true, "kinetic_energy": "O 92%", "motion": "bends PO₄ groups"}, {"frequency_cm-1": 459, "symmetry": "A′ (⊥ b)", "relative_intensity": 2, "raman_active": true, "kinetic_energy": "O 84%", "motion": "bends PO₄ groups"}, {"frequency_cm-1": 482, "symmetry": "A′ (⊥ b)", "relative_intensity": 1, "raman_active": true, "kinetic_energy": "O 93%", "motion": "bends PO₄ groups"}, {"frequency_cm-1": 503, "symmetry": "A′ (⊥ b)", "relative_intensity": 8, "raman_active": true, "kinetic_energy": "O 94%", "motion": "bends PO₄ groups"}, {"frequency_cm-1": 504, "symmetry": "A″ (∥ b)", "relative_intensity": 20, "raman_active": true, "kinetic_energy": "O 68%, P 31%", "motion": "bends PO₄ groups"}, {"frequency_cm-1": 508, "symmetry": "A″ (∥ b)", "relative_intensity": 5, "raman_active": true, "kinetic_energy": "O 71%, P 26%", "motion": "bends PO₄ groups"}, {"frequency_cm-1": 517, "symmetry": "A′ (⊥ b)", "relative_intensity": 8, "raman_active": true, "kinetic_energy": "O 92%", "motion": "bends PO₄ groups"}, {"frequency_cm-1": 542, "symmetry": "A′ (⊥ b)", "relative_intensity": 1, "raman_active": true, "kinetic_energy": "O 78%, P 21%", "motion": "bends PO₄ groups"}, {"frequency_cm-1": 551, "symmetry": "A″ (∥ b)", "relative_intensity": 2, "raman_active": true, "kinetic_energy": "O 75%, P 22%", "motion": "bends PO₄ groups"}, {"frequency_cm-1": 553, "symmetry": "A″ (∥ b)", "relative_intensity": 4, "raman_active": true, "kinetic_energy": "O 76%, P 23%", "motion": "bends PO₄ groups"}, {"frequency_cm-1": 559, "symmetry": "A′ (⊥ b)", "relative_intensity": 1, "raman_active": true, "kinetic_energy": "O 68%, P 29%", "motion": "bends PO₄ groups"}, {"frequency_cm-1": 564, "symmetry": "A′ (⊥ b)", "relative_intensity": 2, "raman_active": true, "kinetic_energy": "O 73%, P 24%", "motion": "bends PO₄ groups"}, {"frequency_cm-1": 576, "symmetry": "A′ (⊥ b)", "relative_intensity": 2, "raman_active": true, "kinetic_energy": "O 70%, P 25%", "motion": "bends PO₄ groups"}, {"frequency_cm-1": 629, "symmetry": "A′ (⊥ b)", "relative_intensity": 24, "raman_active": true, "kinetic_energy": "O 82%, P 17%", "motion": "bends PO₄ groups"}, {"frequency_cm-1": 636, "symmetry": "A′ (⊥ b)", "relative_intensity": 14, "raman_active": true, "kinetic_energy": "O 75%, P 24%", "motion": "bends PO₄ groups"}, {"frequency_cm-1": 652, "symmetry": "A′ (⊥ b)", "relative_intensity": 15, "raman_active": true, "kinetic_energy": "O 71%, P 26%", "motion": "bends PO₄ groups"}, {"frequency_cm-1": 662, "symmetry": "A′ (⊥ b)", "relative_intensity": 4, "raman_active": true, "kinetic_energy": "O 77%, P 22%", "motion": "bends PO₄ groups"}, {"frequency_cm-1": 856, "symmetry": "A″ (∥ b)", "relative_intensity": 77, "raman_active": true, "kinetic_energy": "O 59%, P 40%", "motion": "stretches P–O antisymmetrically"}, {"frequency_cm-1": 881, "symmetry": "A″ (∥ b)", "relative_intensity": 79, "raman_active": true, "kinetic_energy": "O 60%, P 40%", "motion": "stretches P–O antisymmetrically"}, {"frequency_cm-1": 910, "symmetry": "A′ (⊥ b)", "relative_intensity": 16, "raman_active": true, "kinetic_energy": "O 82%, P 18%", "motion": "stretches P–O"}, {"frequency_cm-1": 913, "symmetry": "A″ (∥ b)", "relative_intensity": 16, "raman_active": true, "kinetic_energy": "O 62%, P 38%", "motion": "stretches P–O antisymmetrically"}, {"frequency_cm-1": 924, "symmetry": "A′ (⊥ b)", "relative_intensity": 9, "raman_active": true, "kinetic_energy": "O 89%", "motion": "stretches P–O"}, {"frequency_cm-1": 928, "symmetry": "A″ (∥ b)", "relative_intensity": 3, "raman_active": true, "kinetic_energy": "O 60%, P 40%", "motion": "stretches P–O antisymmetrically"}, {"frequency_cm-1": 931, "symmetry": "A′ (⊥ b)", "relative_intensity": 15, "raman_active": true, "kinetic_energy": "O 89%", "motion": "stretches P–O"}, {"frequency_cm-1": 944, "symmetry": "A′ (⊥ b)", "relative_intensity": 2, "raman_active": true, "kinetic_energy": "O 81%, P 19%", "motion": "stretches P–O"}, {"frequency_cm-1": 979, "symmetry": "A′ (⊥ b)", "relative_intensity": 26, "raman_active": true, "kinetic_energy": "O 77%, P 22%", "motion": "stretches P–O"}, {"frequency_cm-1": 1025, "symmetry": "A′ (⊥ b)", "relative_intensity": 46, "raman_active": true, "kinetic_energy": "O 72%, P 28%", "motion": "stretches P–O antisymmetrically"}, {"frequency_cm-1": 1035, "symmetry": "A′ (⊥ b)", "relative_intensity": 70, "raman_active": true, "kinetic_energy": "O 78%, P 21%", "motion": "stretches P–O"}, {"frequency_cm-1": 1065, "symmetry": "A′ (⊥ b)", "relative_intensity": 100, "raman_active": true, "kinetic_energy": "O 67%, P 32%", "motion": "stretches P–O antisymmetrically"}, {"frequency_cm-1": 1142, "symmetry": "A′ (⊥ b)", "relative_intensity": 2, "raman_active": true, "kinetic_energy": "O 61%, P 39%", "motion": "stretches P–O antisymmetrically"}, {"frequency_cm-1": 1148, "symmetry": "A′ (⊥ b)", "relative_intensity": 56, "raman_active": true, "kinetic_energy": "O 61%, P 39%", "motion": "stretches P–O antisymmetrically"}, {"frequency_cm-1": 1181, "symmetry": "A′ (⊥ b)", "relative_intensity": 4, "raman_active": true, "kinetic_energy": "O 59%, P 41%", "motion": "stretches P–O antisymmetrically"}, {"frequency_cm-1": 1245, "symmetry": "A′ (⊥ b)", "relative_intensity": 41, "raman_active": true, "kinetic_energy": "O 58%, P 42%", "motion": "stretches P–O antisymmetrically"}]}, "structure": {"cell": {"a": 4.98, "b": 6.018, "c": 10.054, "beta": 90.4}, "sites": [["Ni", "1a", 0.0382, 0, -0.0023], ["Sn", "1a", 0.3761, 0, 0.5099], ["Sn", "1b", 0.5359, 0.5, 0.9456], ["Sn", "1b", 0.8743, 0.5, 0.4421], ["P", "1a", 0.5703, 0, 0.8184], ["P", "1a", 0.7839, 0, 0.314], ["P", "1b", 0.1046, 0.5, 0.1227], ["P", "1b", 0.3569, 0.5, 0.6535], ["O", "1a", 0.0597, 0, 0.3842], ["O", "1a", 0.2719, 0, 0.8379], ["O", "1a", 0.6378, 0, 0.6681], ["O", "1a", 0.8114, 0, 0.1665], ["O", "1b", 0.1645, 0.5, 0.268], ["O", "1b", 0.2603, 0.5, 0.7985], ["O", "1b", 0.6568, 0.5, 0.6505], ["O", "1b", 0.7986, 0.5, 0.0972], ["O", "2c", 0.2442, 0.3001, 0.0495], ["O", "2c", 0.2277, 0.2958, 0.5803], ["O", "2c", 0.6082, 0.1933, 0.3749], ["O", "2c", 0.717, 0.2008, 0.8887]], "relaxed_in": "r²SCAN+U (U = 2.4 eV on Ni)", "starting_structure": "a calculated one from the Materials Project"}, "ground_state": {"method": "r²SCAN+U", "program": "dft", "energy_above_hull_meV_per_atom": 113, "magnetic_order": "antiferromagnetic"}, "notes_on_the_results": {"notes": ["The Born charges, as means over directions and each element's atoms, are 2.42 for Ni, 4.04 for Sn, 3.61 for P and −1.81 for O. A line's dipole needn't follow from the mean Born charges, since their principal values run from 3.10 to 4.85 for Sn, from 2.97 to 4.45 for P and from −3.54 to −0.76 for O.", "The lowest vibration at Γ, at 14i cm⁻¹, is too near zero to tell whether the crystal would distort."]}, "run_times": {"this_property": ["r²SCAN+U finite-difference Γ-point phonons with their ground state (48 atoms, 40 k-points, spin-polarised): 2.1 h on 16 vCPUs (Intel Xeon).", "r²SCAN+U single point with Berry-phase polarisation, 89 runs (48 atoms, 96 k-points, spin-polarised): 87 s to 7.5 min each on 16 vCPUs (Intel Xeon), summing to 5.3 h.", "HSE06 single point (48 atoms, 20 k-points, spin-polarised): 3.1 min on 16 vCPUs (Intel Xeon).", "HSE06 DFPT permittivity and Born charges with their ground state (48 atoms, 20 k-points, further k-points of its own for the field's response, spin-polarised): 51 min on 32 vCPUs (Intel Xeon).", "Together these used 147 vCPU-hours."]}}